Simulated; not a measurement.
{"formula": "Pd3P2S8", "space_group": "P-3m1", "property": "relaxed structure and ground state", "method": {"name": "HSEsol", "program": "dft", "in_general": "The crystal is relaxed with density functional theory in a plane-wave PAW code, using HSEsol, a hybrid of PBEsol with a quarter of exact exchange at short range, with spin. DFT starts from a learned potential's guess (PET-MAD or PET-OMat) where that lies near the starting structure, and from the starting structure too where the guess goes far. A few collinear magnetic orders are tried wherever a moment survives, and the relaxation keeps the starting symmetry unless such an order lowers it. All this is at 0 K, for perfectly ordered crystals, without zero-point energy, spin–orbit coupling, a Hubbard U or long-range dispersion forces. Here r²SCAN relaxes each crystal first and searches its magnetic orders. HSEsol then relaxes it again on a coarser k-mesh, and its energy is corrected to the usual mesh by the change that r²SCAN shows between the two. In HSE06, where we tested it, that leaves an error of about 2 meV per atom in an insulator, and up to 20 in a metal. Where both functionals give a crystal no moments and a gap of over 0.15 eV, and r²SCAN shows that the coarser mesh displaces its structure, that is corrected in the same way.", "caveats": ["HSEsol keeps HSE06's screening length, which HSE06's authors chose partly by its agreement with 13 solids' measured band gaps, and this crystal may have been among them."]}, "structure": {"cell": {"a": 6.988, "c": 7.249}, "sites": [["Pd", "3e", 0.5, 0, 0], ["P", "2d", "1/3", "2/3", 0.3242], ["S", "2d", "1/3", "2/3", 0.5865], ["S", "6i", 0.1833, 0.8167, 0.179]], "relaxed_in": "HSEsol", "starting_structure": "a measured one from the Crystallography Open Database", "before_relaxation": {"space_group": "P-3m1", "cell": {"a": 6.836, "c": 7.239}, "sites": [["Pd", "3e", 0.5, 0, 0], ["P", "2d", "1/3", "2/3", 0.3], ["S", "2d", "1/3", "2/3", 0.58], ["S", "6i", 0.174, 0.826, 0.177]]}}, "values": {"volume_Å3_per_atom": 23.58, "density_g_per_cm3": 3.45, "formation_energy_eV_per_atom": -0.449, "band_gap_eV": 2.67, "least_direct_gap_eV": 2.84, "magnetic_order": "none"}, "measured": ["Measured at an unlisted temperature: a = 6.836 Å and c = 7.239 Å (Bither et al., Journal of Solid State Chemistry 3, 300, 1971; COD 1527147). The relaxed volume is 4.6% larger. In the measured cell, the relaxed fractional coordinates put every atom within 0.18 Å of its measured place."], "notes_on_the_results": {"notes": ["Relaxed Pd₃P₂S₈: space group P-3m1, 13 atoms in the primitive cell, 23.58 Å³ per atom, 3.45 g/cm³", "Neighbours: Pd has 4 S at 2.32 Å [PdS₄ square, angles 85 to 95°]. P has 4 S (1 at 1.90 and 3 at 2.10 Å). S1 has 1 P at 1.90 Å. S2 has 1 P at 2.10 Å and 2 Pd at 2.32 Å. The shortest Pd–Pd distance is 3.49 Å.", "The strongest bonds, judged by their lengths, form layers, and the shortest contact between those is Pd–S at 3.61 Å.", "DFT ends in this structure both from the starting structure and from a learned potential's guess.", "Formation energy: −0.449 eV per atom, from fcc Pd (space group Fm-3m, ferromagnetic in the lowest state that our search found in HSEsol, unlike the real metal), black P (space group Cmce; measured enthalpies start from red P or else from white P, which lies higher) and orthorhombic S₈ (space group Fddd).", "Magnetism: no moments.", "r²SCAN had relaxed the crystal to 24.27 Å³ per atom.", "Band gap (HSEsol): 2.67 eV, indirect, from A to K. The least direct gap is 2.84 eV, at K. On this structure r²SCAN's gap is 1.83 eV, and its least direct gap is 1.94 eV."]}, "run_times": {"this_calculation": ["r²SCAN single point, 4 runs (13 atoms): from 5 s (18 k-points) to 8 s (135 k-points) on 4 vCPUs (AMD EPYC), summing to 29 s.", "r²SCAN relaxation, 3 runs (13 atoms): from 11 s (18 k-points, 5 steps) to 14 s (3×3×3 k-mesh, 7 steps) on 4 vCPUs (AMD EPYC), summing to 38 s.", "r²SCAN relaxation (13 atoms, 135 k-points, 2 steps): 5 s on 16 vCPUs (AMD EPYC).", "HSEsol relaxation (13 atoms, 18 k-points, 6 steps): 76 s on 16 vCPUs (AMD EPYC).", "r²SCAN single point with band energies, 2 runs (13 atoms, 48 k-points): 8 s (bands at 19 k-points) and 10 s (bands at 40 k-points) on 4 vCPUs (AMD EPYC).", "HSEsol single point (13 atoms, 48 k-points): 31 s on 16 vCPUs (AMD EPYC).", "Together these used 36 vCPU-minutes."]}}